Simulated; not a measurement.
{"what": "The passage of one H₂ molecule from the gas through monolayer 1H-WSe₂ with no defect.", "series": ["Gases through monolayer 1H-WSe₂ with no defect (the gas changes)", "H₂ through openings in monolayer 1H-WSe₂ (the opening changes)", "H₂ through sheets with no defect (the sheet changes)"], "method": "Plane-wave PAW DFT in VASP 6.6.1, with Gaussian smearing of 0.01 eV, and a correction of the energy for the cell's dipole. Structures, and every value that names no other method, are from r²SCAN+rVV10 on Γ alone, at its own lattice constant. Structures, paths and vibrations are on quicker settings (450 eV, coarser grids and softer datasets), and the values under energies are single points at 500 eV. At each minimum and top the next lower total moment was tried too. So was the next higher, if the free guest and the empty sheet have that much, if moments were opposed, or if the gap for turning a spin was under 1.2 eV. Where a low-lying state had two or more unpaired electrons on separate atoms, one start with those opposed was tried as well. The values of HSE06+D3(BJ), rev-vdW-DF2, RPBE+D3(0) are single points at those structures, from r²SCAN+rVV10's lowest spin state and any of another total within 0.4 eV, and not their own minima or saddles. D3 is added by the library dftd3, with no three-body term. Each value under energies includes the change that r²SCAN+rVV10 gave on a shifted 2×2 k-mesh. The periodic cell is neutral, with one guest, and the sheet free-standing, with no substrate or field. Spin is collinear, with no spin–orbit coupling. Energies are static, with no zero-point or thermal terms, except where they say so.", "search": "The learned potential PET-MAD-S 1.6 proposed the structures. It relaxed the gas from 36 random places and turns within the sheet, each at a fixed height and within 2.1 Å of the cell's middle, and from ten above it. From 5 of the lowest of those in which the gas and the sheet stayed whole, it pulled the gas out to both sides, which gave 1 whole way through. r²SCAN+rVV10 followed the lowest from end to end, by our own optimiser: each image was relaxed across the path, with a spring to its proposed place, and the saddles of any highest humps were then converged with no spring. A saddle's order was tested only in the gas's own vibrations. Minima were relaxed in r²SCAN+rVV10 with every atom free and the cell fixed. No way was tried on which the gas comes out in pieces or changes atoms with the sheet, and reactions weren't searched for, so a lower route or minimum may exist.", "lab_check": "This kind missed four of its five marks against measurements, in r²SCAN+rVV10, one of them only for want of two rates. The barriers out of bilayer silica's cage for Ar, Kr and Xe are 1% under, 11% over and 22% over those that we infer from release temperatures on Ru (Zhong et al., Adv. Funct. Mater. 29, 1806583), so their rise from Ar to Xe is 57% too steep. Ten wells on graphene are 19% deeper in all than values scaled from graphite's, and neon's twice as deep. Three wells' heights are within 4%. Of twelve measured limits on rates through perfect sheets, ten are met, and for two we have no rate. We found no measured barrier for a known vacancy, boundary or hole, so those are unchecked.", "known_errors": "The search can miss a lower path or minimum. Eight random cases were searched again, harder and from another seed: seven gave the same within 2 meV, and one a top 16% higher. In cells 1.8 times as large, three cases on graphene and h-BN had tops and wells within 7%. The other functionals are at the main one's lattice constant, so part of their spread is strain. In graphene and h-BN, RPBE gains about 0.8 eV for each Å by which the sheet's bonds lengthen in all, which can be most of a low barrier, and rev-vdW-DF2 a third of that. On the chalcogenides that turns the relaxations' noise into up to 0.01 eV, or all of helium's well. ", "definitions": "Energies count from the free, relaxed gas and the empty sheet, unless they say otherwise. The path runs from above the sheet to below it. A height is that of the gas's centre of mass over the sheet's middle plane, as that lies about the opening. A well is a minimum in which the gas is whole, and none of its atoms lies within 1.2 times their covalent radii's sum of one of the sheet's. A minimum that fails that test counts as bonded, but for a noble gas's. The energy that is simply called the well's is that of the lowest before the path's first hump, or where the faces are alike, of any deeper one after its last, whose mirror image would come first. One within the opening is any between the first and last humps, and can lie outside the sheet. The contacts are the shortest, and the tightest for the atoms' covalent radii, and needn't be whole shells. An element's widening is the mean move, away from the gas and within the sheet's plane, of its atom that is nearest to the gas and any up to 0.3 Å further. A tilt is the angle of the molecule's axis from the upward normal.", "empty_sheet": {"cell": "W27Se54", "lattice_constant_A": 3.304, "faces_are_alike": true, "widest_straight_channel_radius_to_the_nuclei_A": 1.91, "cell_moment_muB": 0, "gap_between_the_cells_levels_at_Γ_eV": {"r²SCAN+rVV10": 1.68, "HSE06+D3(BJ)": 2.03}}, "free_gas": {"bonds_A": ["H–H 0.742"], "moment_muB": 0}, "outcome": "There is no barrier to give, as no path gave a reliable top. On the quicker settings the roughly relaxed images of one rise to about +4.63 eV from the free gas, though they may have skipped a higher point, or lie over a lower way.", "energies": {"well_over_the_free_gas_eV": {"r²SCAN+rVV10": -0.034, "HSE06+D3(BJ)": -0.051, "rev-vdW-DF2": -0.063, "RPBE+D3(0)": -0.083}}, "agreement": {"well_over_the_free_gas": "The 4 functionals span 0.049 eV (144% of r²SCAN+rVV10's value), and agree on the sign."}, "well": {"height_A": 5.04, "tilt_degrees": 51, "own_bonds_A": ["H–H 0.744"], "closest_contacts_A": ["H to Se 3.47", "H to Se 3.81", "H to Se 3.83"], "bader_charge_e": 0.0, "largest_move_of_a_sheet_atom_A": 0.0, "cell_moment_muB": 0, "gap_between_the_cells_levels_at_Γ_eV": {"r²SCAN+rVV10": 1.68, "HSE06+D3(BJ)": 2.03}}, "structures": {"about": "Cartesian positions in Å, from r²SCAN+rVV10, of the guest and then of 24 of the sheet's atoms about its way.", "cell": [[14.869, 8.585, 0.0], [-14.869, 8.585, 0.0], [0.0, 0.0, 17.0]], "empty": ["W 4.96 -0.95 0.00", "W 3.30 1.91 0.00", "Se 4.96 0.95 1.66", "Se 4.96 0.95 -1.66", "W 0.00 1.91 0.00", "Se 1.65 0.95 1.66", "Se 1.65 0.95 -1.66", "Se 0.00 3.82 1.66", "Se 0.00 3.82 -1.66", "Se 3.30 3.82 1.66", "Se 3.30 3.82 -1.66", "W 0.00 -3.82 0.00", "W -1.65 -0.95 0.00", "Se 0.00 -1.91 1.66", "Se 0.00 -1.91 -1.66", "W 3.30 -3.82 0.00", "W 1.65 -0.95 0.00", "Se 3.30 -1.91 1.66", "Se 3.30 -1.91 -1.66", "Se -3.30 -1.91 1.66", "Se -3.30 -1.91 -1.66", "W -3.30 1.91 0.00", "Se -1.65 0.95 1.66", "Se -1.65 0.95 -1.66"], "well": ["H 0.14 -0.02 5.27", "H -0.39 0.21 4.81", "W 4.96 -0.95 0.00", "W 3.30 1.91 0.00", "Se 4.96 0.95 1.66", "Se 4.96 0.95 -1.66", "W 0.00 1.91 0.00", "Se 1.65 0.95 1.66", "Se 1.65 0.95 -1.66", "Se 0.00 3.82 1.66", "Se 0.00 3.81 -1.66", "Se 3.30 3.82 1.66", "Se 3.30 3.82 -1.66", "W 0.00 -3.82 0.00", "W -1.65 -0.95 0.00", "Se 0.00 -1.91 1.66", "Se 0.00 -1.91 -1.66", "W 3.30 -3.82 0.00", "W 1.65 -0.95 0.00", "Se 3.30 -1.91 1.66", "Se 3.30 -1.91 -1.66", "Se -3.30 -1.91 1.66", "Se -3.30 -1.91 -1.66", "W -3.30 1.91 0.00", "Se -1.65 0.95 1.66", "Se -1.65 0.95 -1.66"]}, "run_times": ["r²SCAN+rVV10 relaxations of the perfect sheet's unit in VASP, at eight lattice constants (3 atoms): 619 s on 32 vCPUs (AMD EPYC).", "r²SCAN+rVV10 relaxation in VASP, with any trials of other spin states, 2 runs (81 to 83 atoms): 376 to 1,958 s each on 32 vCPUs (AMD EPYC).", "r²SCAN+rVV10 relaxation in VASP, with any trials of other spin states (2 atoms): 126 s on 8 vCPUs (AMD EPYC).", "a search for resting places and paths, by the learned potential PET-MAD-S 1.6 (83 atoms): 1,602 s on 8 vCPUs (AMD EPYC).", "r²SCAN+rVV10 relaxation of one image across its path, in VASP, 101 runs (83 atoms): 452 to 13,916 s each on 16 vCPUs (AMD EPYC, Intel Xeon).", "r²SCAN+rVV10 search for a saddle in VASP, which didn't settle, 3 runs (83 atoms): 3,703 to 15,911 s each on 32 vCPUs (AMD EPYC, Intel Xeon).", "single points in VASP, with any trials of other spin states, by r²SCAN+rVV10, rev-vdW-DF2, RPBE+D3(0), 2 runs (81 to 83 atoms): 3,716 to 4,796 s each on 16 vCPUs (AMD EPYC, Intel Xeon).", "single points in VASP, with any trials of other spin states, by r²SCAN+rVV10, HSE06+D3(BJ), 2 runs (81 to 83 atoms): 2,302 to 2,635 s each on 32 vCPUs (AMD EPYC, Intel Xeon).", "the guest's vibrations by finite differences, in r²SCAN+rVV10, in VASP (2 atoms): 444 s on 8 vCPUs (Intel Xeon).", "single points in VASP, with any trials of other spin states, by r²SCAN+rVV10, rev-vdW-DF2, RPBE+D3(0) (2 atoms): 279 s on 8 vCPUs (AMD EPYC).", "single points in VASP, with any trials of other spin states, by r²SCAN+rVV10, HSE06+D3(BJ) (2 atoms): 165 s on 8 vCPUs (AMD EPYC).", "single points in VASP, with any trials of other spin states, by r²SCAN+rVV10 (2 atoms): 59 s on 8 vCPUs (Intel Xeon)."]}